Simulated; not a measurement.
{"formula": "Ag3CuS2", "space_group": "I4_1/amd", "property": "relaxed structure and ground state", "method": {"name": "r²SCAN-L", "program": "VASP 6.6.1", "in_general": "The crystal is relaxed with density functional theory in VASP, a plane-wave PAW code, using r²SCAN-L, a meta-GGA functional that takes the density's Laplacian in place of the orbitals' kinetic energy, with spin. DFT starts from a learned potential's guess (PET-MAD or PET-OMat) where that lies near the starting structure, and from the starting structure too where the guess goes far. A few collinear magnetic orders are tried wherever a moment survives, and the relaxation keeps the starting symmetry unless such an order lowers it. All this is at 0 K, for perfectly ordered crystals, without zero-point energy, spin–orbit coupling, a Hubbard U or long-range dispersion forces. VASP gives the energies, forces and stresses, and our own optimiser moves the atoms and the cell, with the stress corrected for the finite cutoff. With moments it converges badly in VASP at these settings. In our tests on 16 small magnets a tenth of its runs failed, and only four crystals had a result after four or more hours on 16 CPUs. Four elements that it doesn't take here converged in it to energies that seem too low by over 0.1 eV per atom, and a compound could do the same.", "caveats": ["In our tests this functional took one or more elements, which it isn't run on, to energies that seem too low by over 0.1 eV per atom. A compound could do the same."]}, "structure": {"origin_choice": 2, "cell": {"a": 8.655, "c": 12.027}, "sites": [["Ag", "8c", 0, 0, 0], ["Ag", "16g", 0.3151, 0.5651, 0.875], ["Cu", "8e", 0, 0.25, 0.2214], ["S", "16h", 0, -0.0001, 0.2125]], "relaxed_in": "r²SCAN-L", "starting_structure": "a measured one from the Crystallography Open Database", "before_relaxation": {"space_group": "I4_1/amd", "origin_choice": 2, "cell": {"a": 8.671, "c": 11.757}, "sites": [["Ag", "8c", 0, 0, 0], ["Ag", "16g", 0.3119, 0.5619, 0.875], ["Cu", "8e", 0, 0.25, 0.2153], ["S", "16h", 0, 0.001, 0.2125]]}}, "values": {"volume_Å3_per_atom": 18.77, "density_g_per_cm3": 6.65, "formation_energy_eV_per_atom": -0.132, "band_gap_eV": 0.4, "least_direct_gap_eV": 0.4, "magnetic_order": "none"}, "measured": ["Measured at an unlisted temperature: a = 8.671 Å and c = 11.757 Å (Baker et al., Australian Journal of Chemistry, 1992; COD 9012598). The relaxed volume is 1.9% larger. In the measured cell, the relaxed fractional coordinates put every atom within 0.08 Å of its measured place."], "notes_on_the_results": {"notes": ["Relaxed Ag₃CuS₂: space group I4_1/amd, 24 atoms in the primitive cell, 18.77 Å³ per atom, 6.65 g/cm³", "Neighbours: Ag1 has 6 S (2 at 2.56 and 4 at 3.09 Å, the nearest two 180° apart) and 4 Ag at 3.16 Å [AgS₆ octahedron, uneven bonds, angles 82 to 98°]. Ag2 has 4 S (2 at 2.59 and 2 at 2.98 Å, the nearest two 147° apart), 2 Cu at 2.92 Å and 6 Ag (2 at 3.16, 2 at 3.20 and 2 at 3.21 Å). Cu has 2 S at 2.17 Å (174° apart) and 4 Ag at 2.92 Å. S has 1 Cu at 2.17 Å and 7 Ag (3 at 2.56 to 2.59 and 4 at 2.98 to 3.09 Å). The shortest Cu–Cu distance is 3.69 Å.", "Formation energy: −0.132 eV per atom, from fcc Ag (space group Fm-3m), fcc Cu (space group Fm-3m) and orthorhombic S₈ (space group Fddd).", "Magnetism: no moments survive from a start with parallel spins.", "Band gap (r²SCAN-L): 0.40 eV, direct, at Γ."]}, "run_times": {"this_calculation": ["VASP, r²SCAN-L single point (24 atoms, 16 k-points, spin-polarised, light settings): 12 min on 4 vCPUs (Intel Xeon).", "VASP, r²SCAN-L single point, 2 runs (24 atoms): 8.2 min (75 k-points) and 8.7 min (4×4×4 k-mesh) on 16 vCPUs (AMD EPYC).", "The learned potential PET-OMat, finite-difference Hessian to precondition DFT's relaxation (24 atoms): 11 s on 4 vCPUs (AMD EPYC).", "VASP, r²SCAN-L relaxation (24 atoms, 3×3×3 k-mesh, 4 steps): 17 min on 16 vCPUs (AMD EPYC).", "VASP, r²SCAN-L single point with band energies (24 atoms, 75 k-points, bands at 62 k-points): 20 min on 16 vCPUs (AMD EPYC).", "Together these used 15 vCPU-hours."]}}